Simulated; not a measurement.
{"film": "amorphous Ga–Sn oxide (Ga:Sn = 1:1)", "defect": "an oxygen vacancy", "series": "Oxygen vacancies in amorphous Ga–Sn oxide (Ga:Sn = 1:1), from site to site", "method": "Plane-wave PAW DFT in our DFT code, at the one k-point (¼, ¼, ¼) and at the film's own fixed lattice. r²SCAN found the structures, with the middle of a smooth cutoff at 330 eV in the searches and then at 540 eV. HSE06, DD-PBE0 and HISS are single points at those structures, at 510 eV. DD-PBE0 has 1/ε∞ = 0.279 of exact exchange, by the film's calculated ε∞, and HISS is a double range-separated hybrid. An even number of electrons was relaxed without spin, and then tested for a lower magnetic state in r²SCAN, but in the hybrids only at saddles with a narrow gap. \"HSE06, relaxed\" is no single point, but has each structure converged again in HSE06. At each charge DFT relaxed starting structures about the site, and for a full shell that stayed there a learned potential proposed more. The lowest form at the site was taken, which needn't be the lowest in the cell. Where hops were searched, it then settled, step by step, into any lower minimum that it reaches with its electrons kept, either over less than 0.2 eV or, if that minimum is no hop away, by a way no higher than its lowest hop. Values are for the settled form unless they say otherwise. A vacancy lies at that O site of the perfect film which is left over when all O are matched to those by the least movement, so it can move while trapped electrons stay on some of the same metals. An ionised one often settles at another site, and its main level then includes that move. Annealing, which wasn't done, would let an ionised one find lower sites and the glass close up further about it, and so raise its levels. Where no other start held two electrons, some moved metals or an O by 1 to 3 Å to make room for them, and how fast such a form arises is unknown. A formation energy has the Fermi level at the conduction edge, counts O from ½O₂ and H from ½H₂ at rest, and has Kumagai and Oba's correction for a charge's images. A level (q/q′) is the Fermi level at which those charges tie. Levels are counted from the same method's conduction edge in the perfect cell, with its atoms at rest, so a negative one is in the gap and a positive one in the band. That edge is at Γ, from a 2×2×2 mesh. Electrons that spread over more than a quarter of the atoms are the band's, and give no value. Atoms' shares and charges, lengths and harmonic wavenumbers are r²SCAN's. A free energy adds the ideal gas and three modes for each atom that comes or goes, and no other change in the film's vibrations or edges. To see whether the glass itself had relaxed, each full shell's form was undone, with any missing O put back in the best of up to 25 holes. A form one hop away wasn't, and may include such a gain. It's the end of one of the lowest few hops, and others may end lower. A metal counts as bonded to O and to H within 2.35 and 2.2 Å for Ga and 2.6 and 2.35 Å for Sn. A bond to O is broken or made if it passes that by 0.15 Å on both sides. Coordinates are in Å from the O, the vacant site, the H or the middle of two H.", "film's_making": "The film is modelled by 6 cubic and periodic cells of 154 atoms, with no surface and no hydrogen of their own. They're fully oxidised (Ga at +3, Sn at +4), so no cation dopes them, and they have no carriers. A learned potential cooled each from a melt, at 30 K/ps from 1,900 to 700 K, at no pressure. Its cations began mixed at random, and cells so small can't show whether they would separate. r²SCAN relaxed the cells to zero pressure, though a cube keeps a shear stress, mostly of 1 to 2 GPa, and aged them: it put a vacancy (neutral, and +2) or a proton at each O, or a hydride beside each metal atom, relaxed, undid that and relaxed again, and kept forms that were over 0.04 eV lower with no O–O or metal–metal bond. A wider search can still find lower ones. A sputtered or ALD film isn't made so, and its structure may differ.", "known_errors": "A random sample of defects was repeated, across some tens of amorphous oxides of In or Sn with various other cations. At the same structures, 34 r²SCAN levels differed in VASP by 0.03 eV, and 70 formation energies by 0.05 (root mean squares; 2 and 4% of the gap). From each method's conduction edge, 136 levels lay on average 0.53 eV higher in r²SCAN than in the RPA with G₀W₀'s edge, and 0.38 higher in HSE06 (20 and 14% of G₀W₀'s gap). DD-PBE0's and HISS's differed from the RPA's by 2 and 4% of it (root mean squares), though their gaps are 19 and 23% wider. None of those was a one-electron level, or that of a hydroxyl's own search. The following tests are of the same methods in amorphous In–Ga–Zn oxides, and not in this film. At 34 sites r²SCAN's search was repeated with twice the effort and another seed. Of their 60 forms, 49 kept their energy within 0.05 eV. Seven came out lower, by up to 0.4 eV (about 30% of r²SCAN's gap), and four higher, by up to 0.75. Forms in five compositions were relaxed again in cells eight times as large, in r²SCAN at the lower cutoff and with no new search. Some bare vacancies then gave their electrons to the band, and fell by 0.4 to 1.5 eV (30% of r²SCAN's gap or more), so the small cell can hold forms that a film wouldn't. They were all three neutral ones whose filled level lay within 0.3 eV of the conduction edge, three of 13 from there to 0.7, and seven of nine at +1 within 0.6, but none of 13 deeper forms. With electrons kept at the defect, 39 levels moved by 0.05 eV (root mean square; 4% of that gap), and 81 formation energies by 0.06, but 20 others, in which more than five atoms move over 0.5 Å, by 0.18 (15%). Where the ionised vacancy barely stays at its site, how far it settles depends on the search. ", "lab_check": "Nothing that this method gives for defects in this film has been checked against measurements. Against six measured amorphous oxides with Sn or Mg, HSE06's gaps were on average 31% too narrow, and HISS's and DD-PBE0's 12 and 15% off (root mean squares). What follows is of the same method in oxides of In, Ga and Zn alone. We found no measured thermodynamic level or formation energy of this defect in an amorphous film, so those and their trends with composition are unchecked. In crystalline ZnO, each method makes the vacancy deep, with no stable +1 charge, as is observed. Its filled level's depth there was 32% (1.0 eV) less than its absorption peak's energy in HSE06, which misses our bar of 0.8 eV, and 9 to 11% less in DD-PBE0 and HISS. With no bar set, 53 neutral vacancies' filled levels in amorphous InGaZnO₄ were compared with the mean optical depths of states in two sorts of transistor, which were put down to vacancies only by comparison with DFT. On average HSE06's were 17 and 31% too shallow, DD-PBE0's 36 and 13% too deep, and HISS's within 15%. HSE06's gap of amorphous InGaZnO₄ is 21% under measured ones, and DD-PBE0's and HISS's are 8 to 9% over.", "cell": {"atoms": "Ga28 Sn28 O98", "side_Å": 12.47, "film's_density_g/cm³": 5.95}, "site": "cell 3, site 57 (Ga2Sn), an O that was chosen at random, apart from its cell's others", "that_O_in_the_perfect_film": {"its_metals_(and_how_many_O_each_has)": "Ga at 1.87 Å (5 O), Ga at 1.89 Å (5 O), Sn at 2.04 Å (5 O)", "Bader_charge_e": -1.31, "electron's_potential_energy_over_the_mean_at_O_eV": 0.7, "atoms_within_3.5_Å_xyz": "O 0.00 0.00 0.00; Ga -0.54 -1.64 0.71; Ga 1.05 1.54 -0.29; Sn -0.77 -0.30 -1.87; O 0.60 1.11 -2.18; O -0.67 -2.30 -1.06; O -0.32 2.80 0.11; O 0.98 -2.21 1.55; O -2.24 -1.30 1.26; O -2.59 0.07 -1.33; O 2.43 1.32 0.95; O -1.35 1.13 2.40; O 2.33 -1.77 -1.09"}, "cell's_gap_eV": {"r²SCAN": 1.61, "HSE06": 2.68, "DD-PBE0": 3.67, "HISS": 3.67, "HSE06, relaxed": 2.75}, "calculated_static_permittivity_in_the_correction": 12.2, "charges": [{"charge": "+2", "starting_structures": "27, of which 1 went to another place or bonding", "film's_change": {"furthest_move": "O by 0.49 Å", "bonds_broken": "1 Ga–O", "bonds_made": "1 Ga–O and 1 Sn–O"}, "atoms_within_3.5_Å_xyz": "Ga 1.12 1.81 -0.24; O 0.64 0.97 -1.84; Ga -0.72 -2.00 0.65; Sn -0.88 -0.17 -2.32; O 0.93 -1.90 1.36; O -0.60 -2.16 -1.18; O -2.39 0.12 -1.17; O -0.36 2.82 0.17; O 2.38 1.27 0.93; O -1.30 1.06 2.32; O -2.30 -1.35 1.22; O 2.35 -1.72 -1.16", "formation_energy_eV": {"r²SCAN": 2.71, "HSE06": 2.86, "DD-PBE0": 3.76, "HISS": 3.98, "HSE06, relaxed": 2.96}, "of_which_the_images'_correction_in_r²SCAN_eV": 0.4}, {"charge": "+1", "starting_structures": "5, of which 5 gave electrons to the conduction band", "no_form": "r²SCAN found none here, and the hybrids weren't tried."}, {"charge": "0", "starting_structures": "28, of which 5 gave electrons to the conduction band", "trapped_electrons": {"of_the_highest_filled_level": "Ga with 3 O has 14% (and gains 0.52 e), Sn with 4 O has 14% (and gains 0.68 e)", "closest_of_those_metals": "Ga–Sn at 2.67 Å, against 3.03 in the perfect film"}, "film's_change": {"furthest_move": "O by 0.82 Å", "move_over_0.5_Å": "3 O, 1 Sn and 1 Ga", "bonds_broken": "1 Ga–O", "bonds_made": "1 Ga–O"}, "atoms_within_3.5_Å_xyz": "Sn -0.19 -0.36 -1.62; Ga 1.09 1.52 -0.22; O -2.07 0.04 -1.15; Ga -0.67 -2.14 0.83; O -0.60 -2.43 -0.98; O 1.01 -2.03 1.46; O -0.35 2.73 0.09; O -1.27 1.06 2.41; O -2.22 -1.41 1.32; O 2.46 1.37 0.98; O 2.23 -1.80 -1.18; O 0.31 1.10 -2.95", "trapped_electrons'_Kohn–Sham_level_eV": {"r²SCAN": -1.0, "HSE06": -1.71, "DD-PBE0": -2.61, "HISS": -2.35, "HSE06, relaxed": -1.78}, "formation_energy_eV": {"r²SCAN": 3.64, "HSE06": 3.49, "DD-PBE0": 3.56, "HISS": 3.93, "HSE06, relaxed": 3.49}}], "level_(+2/0)_from_the_conduction_edge_eV": {"r²SCAN": 0.47, "HSE06": 0.32, "DD-PBE0": -0.1, "HISS": -0.02, "HSE06, relaxed": 0.27}, "stable_charge_at_the_conduction_edge,_before_any_hop": {"r²SCAN": "+2", "HSE06": "+2", "DD-PBE0": "0", "HISS": "0", "HSE06, relaxed": "+2"}, "those_methods_agree_on_it": false, "repeats": [{"method": "Exact exchange with RPA correlation in our DFT code, on r²SCAN's orbitals, with a screening cutoff of 200 eV and at the same k-point and structures. The program warns of so coarse a mesh, but in one InGaZnO₄ cell a 2×2×2 one moved a level and two barriers by under 0.01 eV (about 1% of a barrier). The gap and the edge are G₀W₀'s, on r²SCAN, with a 2×2×2 mesh and a screening cutoff of 100 eV, and the images' correction is r²SCAN's.", "cell's_gap_eV": 3.17, "level_(+2/0)_from_the_conduction_edge_eV": -0.12}], "note_on_the_runs": "A run of rough relaxations has up to four, with the time of all and the steps of the longest.", "run_times": ["rough r²SCAN relaxations of a search, in our DFT code, 29 runs (153 to 154 atoms): 70 to 1,701 s each on 4 vCPUs (AMD EPYC, Intel Xeon).", "relaxations with a learned potential, and not DFT, 2 runs (153 atoms): 7 to 8 s each on one shared H100.", "r²SCAN relaxation and single point, in our DFT code, 3 runs (153 to 154 atoms): 136 to 178 s each on 8 vCPUs (AMD EPYC).", "single points in HSE06, DD-PBE0, HISS, with the search for lower states, in our DFT code, 3 runs (153 to 154 atoms): 573 to 1,341 s each on 16 vCPUs (AMD EPYC, Intel Xeon).", "HSE06 relaxation and single point, in our DFT code, 3 runs (153 to 154 atoms): 311 to 1,250 s each on 16 vCPUs (AMD EPYC, Intel Xeon, Intel Xeon 6975P-C).", "the molecule O₂ in each method, in our DFT code (2 atoms): 69 s on one H200.", "r²SCAN force constants by finite differences, in our DFT code (154 atoms): 154 s on 8 vCPUs (AMD EPYC).", "single point with r²SCAN, then GW, in our DFT code (154 atoms): 36 s on one H100.", "single point with r²SCAN, then the RPA, in our DFT code, 2 runs (153 atoms): 71 to 73 s each on one H100.", "single points in r²SCAN, HSE06, DD-PBE0, HISS, with the search for lower states, in our DFT code (154 atoms): 5,116 s on 32 vCPUs (Intel Xeon).", "single points in HSE06, with the search for lower states, in our DFT code (154 atoms): 36 s on one H100."]}